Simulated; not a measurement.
{"formula": "Ba3(AsO4)2", "space_group": "R-3m", "property": "point defect", "of": {"defect": "K on Ba's site", "site": ["Ba", "6c", 0, 0, 0.2061]}, "method": {"name": "HSE06 supercell at one k-point, with the atoms held where r²SCAN left them after a search in PBEsol, and corrected for its size", "program": "VASP 6.6.1, with our DFT code for the band gap and the permittivities, and pydefect 0.10.1 for the correction", "known_error": "Only two deep acceptors' levels were checked, which were 0.06 and 0.13 eV deeper than measured; it binds localised holes less deeply than our study in r²SCAN, by up to 2 eV in the widest gaps."}, "notes": ["Charges from +1 to −1 were calculated, in a supercell of 52 atoms whose images lie 9.7 Å apart. There, at one mean-value k-point, away from Γ, VASP relaxed eleven defect structures with PBEsol, and then, with r²SCAN, the best at each charge that the defect held. A relaxation stops, often at its first step in the second functional, once it is predicted to gain under 4 meV more in the first or 8 meV in the second, and that gain is counted. One that runs out of steps may have up to 50 meV left. The size correction (after Kumagai and Oba) uses a static permittivity of 10 to 23 by axis. Of two sites it is on the one that is lowest at a charge of −1, by 0.44 eV in PBEsol. Its other charges were started only there, and on another site its levels may differ.", "This K has no valence electron left to give once the defect's charge is −1, so at +1 the further holes are on the host's atoms. Only the nearest neighbours are listed, so longer bonds may be left out.", "The remaining notes are on the crystal's structure and ground state.", "The gap in r²SCAN is typically 20 to 30% too narrow, by our tests."], "caution": "Some of these results are doubtful; see the notes after them.", "structure": {"cell": {"a": 5.783, "c": 21.291}, "sites": [["Ba", "3a", 0, 0, 0], ["Ba", "6c", 0, 0, 0.2061], ["As", "6c", 0, 0, 0.4071], ["O", "6c", 0, 0, 0.3279], ["O", "18h", 0.1595, 0.8405, 0.5659]], "relaxed_in": "r²SCAN", "starting_structure": "a measured one from the Crystallography Open Database"}, "values": {"host_band_gap_eV": 6.28, "stable_charges": [1, 0, -1], "further_charges_may_be_stable": true, "transition_levels": [{"charges": "+1/0", "above_valence_band_eV": 0.29, "below_conduction_band_eV": 5.99}, {"charges": "0/-1", "above_valence_band_eV": 0.82, "below_conduction_band_eV": 5.46}]}, "ground_state": {"method": "r²SCAN", "program": "our DFT code", "energy_above_hull_meV_per_atom": 0, "magnetic_order": "none"}, "notes_on_the_results": {"notes": ["VASP then ran HSE06 on three of the defect's structures and on the perfect cell, with the atoms held. Those are the states that were stable in r²SCAN or might become so, and the hybrid hasn't tested any other charge. The valence-band top is the perfect cell's highest level, moved by r²SCAN's step from its k-point to the true top, and the gap of 6.3 eV is HSE06's by our DFT code.", "As the Fermi level rises through the gap, the defect's charge goes from +1 to 0, then −1. (+1/0) lies 0.29 eV above the valence-band top and 5.99 eV below the conduction-band bottom. (0/−1) lies 0.82 eV above the valence-band top and 5.46 eV below the conduction-band bottom.", "Counting from the valence-band top, the study from r²SCAN's energies, in the same gap, has (0/−1) at 1.34 eV. That study's energy at a charge of 0 isn't plain r²SCAN's, whose self-interaction tends to spread a carrier. The trapped hole's energy is taken from its orbital, as calculated in the same structure without that carrier.", "At a charge of −1, it has 10 O at 2.62 to 3.02 Å, where Ba had 10 O at 2.59 to 2.95 Å. At a charge of 0, with one unpaired electron and 89% of the atoms' spin on two O, it has 10 O at 2.72 to 3.01 Å, where Ba had 10 O at 2.59 to 2.95 Å. At a charge of +1, it has 10 O at 2.80 to 3.05 Å, 1 As at 3.30 Å and 1 Ba at 3.38 Å, where Ba had 10 O at 2.59 to 2.95 Å, and 3 O atoms have moved 0.8 to 1.0 Å off their sites, and two O have formed a bond of 1.55 Å.", "With self-interaction taken out, the study in r²SCAN traps a hole 1.34 eV from the valence-band top, at a charge of 0. Methods can differ by half an eV or more on such a carrier, even on one structure.", "No starting structure put a second hole into the first one's distortion, so a state with two may lie lower than any here, which would deepen its level or add one.", "In the study in r²SCAN, the last hole at a charge of +1 is bound hardly more deeply, if at all, than one that traps itself in the perfect crystal, which gains 0.98 eV with its self-interaction avoided. So it may belong or pass to the host, and that charge may not be stable. HSE06 often makes so wide a gap too narrow, by a few tenths of an eV or, in the widest, by over 2 eV, so levels may lie further from one edge or both than is given, and one just inside the true gap may be missed."]}, "run_times": {"this_property": ["Our DFT code, r²SCAN single point (13 atoms, 4×4×4 k-mesh): 7 s on 4 vCPUs (AMD EPYC).", "Our DFT code, HSE06 single point with band energies (13 atoms, 25 k-points, bands at 1 k-point): 20 s on 16 vCPUs (AMD EPYC).", "Our DFT code, r²SCAN single point with band energies (13 atoms, 108 k-points, bands at 4 k-points): 11 s on 4 vCPUs (AMD EPYC).", "Our DFT code, r²SCAN DFPT Γ-point phonons, permittivity and Born charges with their ground state (13 atoms, 4×4×4 k-mesh, further k-points of its own for the field's response): 24 s on 16 vCPUs (AMD EPYC).", "pydefect, finite-size charge corrections, 18 runs: 2 to 5 s each on 4 vCPUs, summing to 54 s.", "Its runs, timed or not, include those on the perfect crystal, and the semilocal search for the defect's structures."]}}